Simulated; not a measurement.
{"formula": "Ag6Au5Zn", "space_group": "C2/m", "property": "plasma frequency and Fermi velocity", "method": {"name": "r²SCAN", "program": "The DFT code and BoltzTraP2 26.3.1", "known_error": "In our tests on 28 metals, its plasma frequencies missed the measured ones by 13% in the median and were mostly too high, most of all in the magnets Fe and FeSn, at 1.7 and 2.6 times the measured."}, "notes": ["BoltzTraP2 interpolated the bands from 13358 irreducible k-points. The sums over the Fermi surface are at 300 K, without spin–orbit coupling. The plasma frequency is Drude's, unscreened. All electrons are taken to have one mean free path λ, which isn't calculated. Correlations that make electrons heavier are left out."], "structure": {"cell": {"a": 9.602, "b": 8.606, "c": 5.029, "beta": 99.32}, "sites": [["Ag", "4i", 0.2497, 0, 0.7433], ["Ag", "8j", 0.2488, 0.335, 0.7501], ["Au", "2a", 0, 0, 0], ["Au", "4g", 0, 0.3377, 0], ["Au", "4h", 0, 0.1741, 0.5], ["Zn", "2d", 0, 0.5, 0.5]], "relaxed_in": "r²SCAN", "starting_structure": "a calculated one from the Alexandria database"}, "values": {"plasma_frequency_eV": 7.78, "rms_fermi_velocity_1e5_m_per_s": 12.1, "resistivity_times_mean_free_path_1e-16_ohm_m2": 10.1, "lowest_plasma_frequency_eV": 7.16, "highest_plasma_frequency_eV": 8.38, "resistivity_times_mean_free_path_along_best_axis_1e-16_ohm_m2": 8.99, "resistivity_times_mean_free_path_along_worst_axis_1e-16_ohm_m2": 12.0}, "ground_state": {"method": "r²SCAN", "program": "dft", "energy_above_hull_meV_per_atom": 29, "magnetic_order": "none"}, "notes_on_the_results": {"notes": ["The plasma frequency is 8.38 eV normal to the ab plane, 7.76 along b and 7.16 along a, with a root mean square of 7.78. On their own k-mesh, these sums have 0.27 states per eV and atom at the Fermi level.", "The resistivity times λ is 8.99 × 10⁻¹⁶ Ω m² normal to the ab plane, 9.85 along b and 12.0 along a, with a harmonic mean of 10.1.", "The remaining notes are on the crystal's structure and ground state.", "Another structure of this formula, one from Alexandria in space group Immm, lies 8 meV per atom below the crystal."]}, "run_times": {"this_property": ["r²SCAN single point with band energies, 42 runs (12 atoms, 216 k-points): from 20 s (bands at 115 k-points) to 63 s (bands at 668 k-points) on 16 vCPUs, summing to 28 min.", "BoltzTraP2, band interpolation and Boltzmann transport, 4 runs (12 atoms): from 12 s (5 bands, 115 irreducible k-points) to 41 s (6 bands, 2,211 irreducible k-points) on 4 vCPUs (Intel Xeon), summing to 83 s.", "BoltzTraP2, band interpolation and Boltzmann transport, 2 runs (12 atoms, 6 bands): 95 s (6,014 irreducible k-points) and 9.8 min (13,358 irreducible k-points) on 32 vCPUs (Intel Xeon).", "Together these used 14 vCPU-hours."]}}